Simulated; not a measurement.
{"formula": "LiB2AsO6", "space_group": "R-3", "property": "band gap", "method": {"name": "HSE06, without phonons or spin–orbit coupling, but for the values that name the coupling", "program": "dft", "known_error": "In our tests on crystals other than halides to which it gave 4 to 6 eV, HSE06 missed 14 measured band gaps by 0.4 eV on average, nearly always too narrow, and 28 edges of absorption by as much, either way."}, "notes": ["HSE06's band edges were sought on its k-mesh, at points where the ground state's bands lie at or near their edges, and where its own levels pointed to a narrower gap. So a place that symmetry doesn't fix is usually taken from those bands, and is only rough.", "Coordinates of k are in the reciprocal axes of the conventional cell."], "structure": {"cell": {"a": 4.548, "c": 14.531}, "sites": [["Li", "3a", 0, 0, 0], ["B", "6c", 0, 0, 0.2376], ["As", "3b", 0, 0, 0.5], ["O", "18f", 0.0152, 0.383, 0.9071]], "relaxed_in": "r²SCAN", "starting_structure": "a calculated one from the Alexandria database"}, "values": {"band_gap_eV": 5.72, "gap_type": "indirect", "valence_top_at": "Γ", "conduction_bottom_at": "zone-boundary point k = (0, 0, 1.5)", "least_direct_gap_eV": 5.94, "least_direct_gap_at": "near k = (0.03, 0, 1.03)", "band_gap_with_spin_orbit_eV": 5.71}, "ground_state": {"method": "r²SCAN", "program": "dft", "energy_above_hull_meV_per_atom": 46, "band_gap_eV": 4.48, "magnetic_order": "none"}, "notes_on_the_results": {"notes": ["The gap with spin–orbit coupling is HSE06's, less the 0.01 eV that the coupling takes from the gap in r²SCAN on this structure."]}, "run_times": {"this_property": ["HSE06 single point with band energies (10 atoms, 4×4×4 k-mesh, bands at 2 k-points): 10 s on 16 vCPUs (Intel Xeon).", "r²SCAN+SOC single point with band energies (10 atoms, 100 k-points, with a search for the band edges over many further k-points): 6 s on 16 vCPUs (Intel Xeon).", "Together these used 4.3 vCPU-minutes.", "Of these, the runs added for a study of the band edges with spin–orbit coupling (methods run: r²SCAN+SOC) used 96 vCPU-seconds.", "A calculation may also rest on runs that weren't added for it."]}}